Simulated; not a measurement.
{"series": "Guests in place of Co at the coincidence interface of CoAl(110) with Si-terminated 3C-SiC(111)", "what_changes": "the guest", "about": "These values are gathered from the members' own records, and the series may have further members that aren't given here. A pair of members is compared in the methods that have both. The methods disagree on it if two put it in opposite orders, each by more than any stated margin, and it's otherwise too close to tell if one is within that margin. Signs are counted likewise. A percentage is null where the mean size is within the margin. Agreement between methods doesn't show that they're right.", "quantities": [{"quantity": "segregation energy, in eV: the guest's lowest form at the interface less its lowest in the bulk, so negative where it's bound", "methods_and_checks": ["r²SCAN relaxations, from a learned potential's search, with the other methods as single points on those structures, scaled to their own lattices. They're at 0 K, with one guest in a small periodic cell. A guest is kept to its named sort of site, in the bulk too, though it may prefer another. In our tests on 6 cases at interfaces, twice the area moved the lowest segregation energy by 0.04 eV on average (8% of the mean size, and at most 0.11 eV), and the change in the work of separation by 0.07 eV on average (8% of the mean size, and at most 0.18 eV). Harder searches on other potentials found a form over 0.05 eV lower, in the bulk or at the interface, in none of 20 random cases, and on the faces in 4 of 20. None of those tests had a compound wire or SiO2. Too few measurements could be compared to pass or fail our segregation energies at interfaces. Against the only one, a loosely measured enthalpy at Al's interface with Al₂O₃, r²SCAN bound the guest too weakly, by 57% of the measured size."], "members": [{"member": "Al in place of Co"}, {"member": "Si in place of Co"}, {"member": "S in place of Co"}, {"member": "Cl in place of Co"}]}, {"quantity": "change in the ideal work of separation, in eV for each guest, when the interface is parted into two free faces, with the guest on the face of the wire", "methods_and_checks": ["r²SCAN relaxations, from a learned potential's search, with the other methods as single points on those structures, scaled to their own lattices. They're at 0 K, with one guest in a small periodic cell. A guest is kept to its named sort of site, in the bulk too, though it may prefer another. In our tests on 6 cases at interfaces, twice the area moved the lowest segregation energy by 0.04 eV on average (8% of the mean size, and at most 0.11 eV), and the change in the work of separation by 0.07 eV on average (8% of the mean size, and at most 0.18 eV). Harder searches on other potentials found a form over 0.05 eV lower, in the bulk or at the interface, in none of 20 random cases, and on the faces in 4 of 20. None of those tests had a compound wire or SiO2. This sort missed its lab check, of the sign of a guest's effect on adhesion. With the guest in the lowest form that counted on either face, r²SCAN (in some cases r²SCAN+rVV10) had the right sign in 12 of 13 cases where it lowers a measured adhesion, and in 6 of 11 where it raises one (3 of 11 before we found values on oxides' faces unsound, and stopped counting them). With the guest kept on the wire's face those were 9 of 13 and 9 of 11. Most of the measurements are loose, and a bare face can be far more reactive than a real one."], "members": [{"member": "Al in place of Co"}, {"member": "Si in place of Co"}, {"member": "S in place of Co"}, {"member": "Cl in place of Co"}]}, {"quantity": "change in the ideal work of separation, in eV for each guest, when the interface is parted into two free faces, with the guest on the face of the other material", "methods_and_checks": ["r²SCAN relaxations, from a learned potential's search, with the other methods as single points on those structures, scaled to their own lattices. They're at 0 K, with one guest in a small periodic cell. A guest is kept to its named sort of site, in the bulk too, though it may prefer another. In our tests on 6 cases at interfaces, twice the area moved the lowest segregation energy by 0.04 eV on average (8% of the mean size, and at most 0.11 eV), and the change in the work of separation by 0.07 eV on average (8% of the mean size, and at most 0.18 eV). Harder searches on other potentials found a form over 0.05 eV lower, in the bulk or at the interface, in none of 20 random cases, and on the faces in 4 of 20. None of those tests had a compound wire or SiO2. This sort missed its lab check, of the sign of a guest's effect on adhesion. With the guest in the lowest form that counted on either face, r²SCAN (in some cases r²SCAN+rVV10) had the right sign in 12 of 13 cases where it lowers a measured adhesion, and in 6 of 11 where it raises one (3 of 11 before we found values on oxides' faces unsound, and stopped counting them). With the guest kept on the wire's face those were 9 of 13 and 9 of 11. Most of the measurements are loose, and a bare face can be far more reactive than a real one."], "members": [{"member": "Al in place of Co"}, {"member": "Si in place of Co"}, {"member": "S in place of Co"}, {"member": "Cl in place of Co"}]}]}